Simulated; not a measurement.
{"property": "hyperfine couplings of a paramagnetic defect, as ESR and ENDOR would see them", "host": "crystalline InGaZnO₄, with Ga and Zn ordered in rows", "formula": "InGaZnO4", "defect": "N on a site of O next to Zn on a site of Ga", "symbol": "N_O–Zn_Ga", "charge": 3, "spin_S": "1/2", "lies_on": "site 2 of O's 4 kinds (1 Ga and 3 In at a mean 2.15 Å in the crystal)", "method": "Every coupling is calculated by DFT, and not measured, in the plane-wave PAW program VASP 6.6.1 (a patched build), with the tensors as in Szász, Hornos, Marsman and Gali (Phys. Rev. B 88, 075202). Each is under its method's name: the screened hybrid HSE06; DD-PBE0, an unscreened hybrid with a share of 1/ε∞ = 0.247 of exact exchange (with ε∞ from r²SCAN in our DFT code); the meta-GGA r²SCAN; or the GGA PBEsol. With less exact exchange a trapped carrier tends to spread further. The cell has 168 sites, on r²SCAN's lattice from our DFT code, with the Γ point alone, a cutoff of 405 eV and the PAW files Ga_d_GW, In_d, N, O and Zn_GW. The starting structure and the spin came from an earlier search over sites, shapes and spins, in r²SCAN and HSE06 in our DFT code. HSE06 relaxed it at that spin, aiming at forces under 0.05 eV/Å. Each method was then made self-consistent at that one structure and spin, from HSE06's orbitals. The contact term includes VASP's perturbative term for the core's polarisation at N and O, which VASP finds with a GGA's potential in every method. It leaves out the frozen core's polarisation at Ga, In and Zn. The calculation is scalar-relativistic, with no spin–orbit coupling, and so has no g shift and no orbital term. It has no vibrations either. Nuclear spins, moments and abundances are from EasySpin's table, after Stone (IAEA INDC(NDS)-0658 and 0650). For Zn the quadrupole moment is from Stone's later table (INDC(NDS)-0833).", "lab_check": "For nuclei other than transition-metal guests' own, the method passed its check against 73 measured couplings of 45 centres: HSE06's median error in a coupling's size was 7%, with 65 within 30%. DD-PBE0's was 7%, r²SCAN's 10% and PBEsol's 19%. HSE06's median error in 16 measured quadrupole couplings' sizes was 8%, and 58 of 71 centres had the point group of their source's model. Signs weren't checked, and many of the measured values were read from abstracts or from others' tables. Another 8 measured centres have no finished calculation.", "known_error": "In tests in HSE06 on a few centres, the largest coupling of the atom with the most spin changed by up to 7% in a cell twice as large (5 centres, in SiC, AlN, Si₃N₄ and HfO₂), by up to 3% with a higher cutoff and finer grids (9 centres), and by under 1% when relaxed further (10). In the first two of those tests, weaker couplings changed by up to 11% and 6%. All of those were at the Γ point. For five more centres in smaller cells of InGaZnO₄, In₂O₃ and ZnO, three of them at a mean-value point, the higher cutoff and finer grids changed none by over 4%. In narrower gaps the spin reaches further, and the errors are larger: for Se⁺ in Si, in PBEsol, 512 sites on a mesh changed the nearest Si's coupling by about 20%, and a weaker one by over a factor of two. Each PAW file was tested on a few small radicals or free ions, against all-electron X2C in PySCF in the same functional, with the coupling's operator by our own code. Each isotope below has VASP's error in a for the worst test with s-like spin, and for the worst with pure p or d spin, whose a comes from polarisation alone, where there was such a test. Those errors are percentages of the all-electron HSE06 value, and a positive one lies on the side away from zero. With p or d spin, much of r²SCAN's and PBEsol's difference from HSE06 in a is this error in the core's treatment, so b and the atoms' spins compare the functionals more fairly. The field gradients weren't tested in that way. Quadrupole couplings of B, Zn, Ga, Ge and In may be somewhat off. Searching 61 defects again, with three times the random moves, found a lower state at 7 of their 183 stable charges (4%).", "definitions": "Couplings are for H = S·A·I, with the state's whole spin S, and include the sign of the isotope's magnetic moment. The isotropic part a is the contact term. The axial part b is half of the dipolar principal value of largest size, so an axial tensor has a + 2b along its axis and a − b across it. At g = 2, 28.0 MHz splits a line by 1 mT. Vzz is the electric field gradient's principal value of largest size, and η is |Vxx − Vyy|/|Vzz|. In the methods other than HSE06, b and Vzz are from the principal values whose axes lie nearest to HSE06's. An atom's spin is the net spin, in electrons, of all the space that is nearer to it than to any other atom, so a vacancy's is shared among its neighbours. The parts by angular momentum are those within its PAW sphere, which misses much of a diffuse orbital and can take in some of a neighbour's. Places are in Å from the defect's middle. They and the axes are in the Cartesian frame of the primitive cell below. A small v is a vacancy.", "structure_in_HSE06": {"in_words": "One N lies between the sites, with 2 O at 1.34 to 1.35 Å and 1 In at 2.28 Å. One Zn lies 0.31 Å from a 5-fold site of Ga, with 4 O at 1.88 to 2.07 Å. A 4-fold site of O is empty, 1.88 Å from the N and 2.23 Å from the Zn. Those two atoms are 2.74 Å apart. Of the host's other atoms, these have drawn together: In–O from 3.38 to 2.26 Å. A host's atom between the sites, with an empty site beside it, has sometimes just swung aside, with its bonds whole.", "atoms_as_element_x_y_z_spin": ["N 0.80 0.99 0.53 0.63", "Zn -0.46 -0.52 -1.38 0.00", "O 1.15 2.27 0.71 0.18", "O 1.14 0.61 -0.72 0.12", "O -0.31 -2.39 -1.20 0.00", "O -2.01 0.55 -1.24 0.00", "O -0.24 -0.40 -3.35 0.00", "In 1.48 0.39 2.62 0.01", "In -2.11 0.57 2.12 0.00", "In -0.36 -2.60 2.13 0.00", "Zn 1.34 2.63 -1.35 0.00", "O 2.98 -0.46 1.14 0.02", "O -0.35 1.41 2.94 0.00", "O -1.90 -1.38 3.01 0.00", "O 1.24 -1.61 3.01 0.00", "Zn -0.37 -2.40 -3.70 0.00", "Zn -2.04 0.48 -3.71 0.00", "Zn 3.02 -0.50 -0.84 0.01"]}, "spin_on_all_atoms_by_element": {"HSE06": {"Ga": 0.0, "In": 0.02, "N": 0.62, "O": 0.34, "Zn": 0.02}, "DD-PBE0": {"Ga": 0.0, "In": 0.02, "N": 0.62, "O": 0.34, "Zn": 0.02}, "r²SCAN": {"Ga": 0.0, "In": 0.02, "N": 0.61, "O": 0.35, "Zn": 0.02}, "PBEsol": {"Ga": 0.0, "In": 0.03, "N": 0.56, "O": 0.39, "Zn": 0.03}}, "isotopes": {"¹⁴N": {"I": "1", "γ/2π_MHz/T": 3.078, "Q_barn": 0.02044, "natural_abundance_percent": 99.632, "tests_on_radicals": {"with s-like spin": {"all_electron_a_in_HSE06_MHz": 127, "VASP's_error_percent": {"HSE06": 2, "r²SCAN": 13, "PBEsol": 5}}, "with pure p spin": {"all_electron_a_in_HSE06_MHz": 26.2, "VASP's_error_percent": {"HSE06": 6, "r²SCAN": 67, "PBEsol": 22}}, "VASP's_error_in_b_in_HSE06_percent": 3}}, "⁶⁷Zn": {"I": "5/2", "γ/2π_MHz/T": 2.669, "Q_barn": 0.122, "natural_abundance_percent": 4.1, "tests_on_radicals": {"with s-like spin": {"all_electron_a_in_HSE06_MHz": 577, "VASP's_error_percent": {"HSE06": -2, "r²SCAN": -1, "PBEsol": 0}}, "VASP's_error_in_b_in_HSE06_percent": 3}}, "¹⁷O": {"I": "5/2", "γ/2π_MHz/T": -5.774, "Q_barn": -0.0256, "natural_abundance_percent": 0.038, "tests_on_radicals": {"with s-like spin": {"all_electron_a_in_HSE06_MHz": -275, "VASP's_error_percent": {"HSE06": 3, "r²SCAN": 15, "PBEsol": 6}}, "with pure p spin": {"all_electron_a_in_HSE06_MHz": -58.8, "VASP's_error_percent": {"HSE06": 5, "r²SCAN": 69, "PBEsol": 19}}, "VASP's_error_in_b_in_HSE06_percent": 2}}, "¹¹⁵In": {"I": "9/2", "γ/2π_MHz/T": 9.386, "Q_barn": 0.77, "natural_abundance_percent": 95.71, "tests_on_radicals": {"with s-like spin": {"all_electron_a_in_HSE06_MHz": 3007, "VASP's_error_percent": {"HSE06": -3, "r²SCAN": 0, "PBEsol": 1}}, "with pure p spin": {"all_electron_a_in_HSE06_MHz": -489, "VASP's_error_percent": {"HSE06": -3, "r²SCAN": 2, "PBEsol": -2}}, "VASP's_error_in_b_in_HSE06_percent": 0}}, "⁶⁹Ga": {"I": "3/2", "γ/2π_MHz/T": 10.248, "Q_barn": 0.171, "natural_abundance_percent": 60.108, "tests_on_radicals": {"with s-like spin": {"all_electron_a_in_HSE06_MHz": 1783, "VASP's_error_percent": {"HSE06": -1, "r²SCAN": -3, "PBEsol": 0}}, "with pure p spin": {"all_electron_a_in_HSE06_MHz": -310, "VASP's_error_percent": {"HSE06": 22, "r²SCAN": 31, "PBEsol": 5}}, "VASP's_error_in_b_in_HSE06_percent": -2}}}, "about_the_shells": "No symmetry was imposed on the runs. The approximate point group has those of the crystal's operations that keep the nearby atoms within 0.07 Å (0.2 Å in a flexible network, if its bonds match), and the main spins and their couplings within 15%, in HSE06 or on a mesh if one was run. Spins and tensors are averaged over it, since the supercell and its k-point often have less symmetry than the defect. Where they split like nuclei by more than that, the group found is too low. A shell is the nuclei of one element that lie about as far from the defect's middle and whose principal values match within about 5% of the largest, by symmetry or by chance. Its values are their mean, and its place, neighbours and axis are those of one of them. Only the defect's own atoms, those with the most spin and the most strongly coupled are given, and none that lies nearly as close to the defect's image in the next cell. The values are for one frozen structure, whose spin can be gathered on fewer atoms than ESR finds. A real centre that hops or tunnels between like distortions shows their average, and one on another of the host's sites may differ.", "approximate_point_group": "C1", "shells": [{"nucleus": "¹⁴N", "count": 1, "role": "the defect's own and the one with the most spin in HSE06", "place_Å": "0.80 0.99 0.53", "neighbours": "2 O at 1.34 to 1.35 Å and 1 In at 2.28 Å", "spin_on_each_atom": {"HSE06": 0.625, "DD-PBE0": 0.625, "r²SCAN": 0.608, "PBEsol": 0.555}, "spin_in_its_sphere_in_HSE06": {"s": 0.022, "p": 0.454}, "isotropic_a_MHz": {"HSE06": 42.3, "DD-PBE0": 41.8, "r²SCAN": 57.2, "PBEsol": 26.3}, "core's_part_of_a_in_HSE06_MHz": -37.9, "axial_b_MHz": {"HSE06": 38.5, "DD-PBE0": 38.5, "r²SCAN": 38.4, "PBEsol": 33.3}, "principal_values_in_HSE06_MHz": [119, 4.53, 3.12], "axis_of_b_in_HSE06": "0.92 -0.26 0.31", "quadrupole_coupling_eQVzz/h_MHz": {"HSE06": 4.78, "DD-PBE0": 4.79, "r²SCAN": 4.83, "PBEsol": 4.71}, "η_in_HSE06": 0.35}, {"nucleus": "⁶⁷Zn", "count": 1, "role": "the defect's own", "place_Å": "-0.46 -0.52 -1.38", "from_the_nearest_atom_with_the_most_spin_Å": 2.74, "neighbours": "4 O at 1.88 to 2.07 Å", "spin_on_each_atom": {"HSE06": 0.003, "DD-PBE0": 0.003, "r²SCAN": 0.004, "PBEsol": 0.006}, "spin_in_its_sphere_in_HSE06": {"s": 0.001, "d": 0.002}, "isotropic_a_MHz": {"HSE06": 2.76, "DD-PBE0": 2.84, "r²SCAN": 3.62, "PBEsol": 4.34}, "axial_b_MHz": {"HSE06": 0.54, "DD-PBE0": 0.54, "r²SCAN": 0.64, "PBEsol": 0.77}, "principal_values_in_HSE06_MHz": [3.84, 2.64, 1.8], "axis_of_b_in_HSE06": "0.69 0.72 0.10", "quadrupole_coupling_eQVzz/h_MHz": {"HSE06": -24.6, "DD-PBE0": -24.7, "r²SCAN": -23.6, "PBEsol": -23.3}, "η_in_HSE06": 0.46}, {"nucleus": "¹⁷O", "count": 1, "place_Å": "1.15 2.27 0.71", "from_the_nearest_atom_with_the_most_spin_Å": 1.34, "neighbours": "1 N at 1.34 Å, 1 Zn at 2.10 Å and 1 In at 2.32 Å", "spin_on_each_atom": {"HSE06": 0.178, "DD-PBE0": 0.177, "r²SCAN": 0.177, "PBEsol": 0.186}, "spin_in_its_sphere_in_HSE06": {"s": 0.003, "p": 0.137}, "isotropic_a_MHz": {"HSE06": -19.3, "DD-PBE0": -19.0, "r²SCAN": -28.3, "PBEsol": -7.98}, "core's_part_of_a_in_HSE06_MHz": 25.4, "axial_b_MHz": {"HSE06": -32.8, "DD-PBE0": -32.7, "r²SCAN": -31.8, "PBEsol": -31.5}, "principal_values_in_HSE06_MHz": [-84.9, 14.6, 12.3], "axis_of_b_in_HSE06": "0.90 -0.26 0.35", "quadrupole_coupling_eQVzz/h_MHz": {"HSE06": -11.4, "DD-PBE0": -11.5, "r²SCAN": -11.3, "PBEsol": -10.5}, "η_in_HSE06": 0.27}, {"nucleus": "¹¹⁵In", "count": 1, "place_Å": "1.48 0.39 2.62", "from_the_nearest_atom_with_the_most_spin_Å": 2.28, "neighbours": "5 O at 2.05 to 2.27 Å and 1 N at 2.28 Å", "spin_on_each_atom": {"HSE06": 0.009, "DD-PBE0": 0.009, "r²SCAN": 0.009, "PBEsol": 0.013}, "spin_in_its_sphere_in_HSE06": {"s": 0.002, "p": 0.005, "d": 0.005}, "isotropic_a_MHz": {"HSE06": 56.1, "DD-PBE0": 56.1, "r²SCAN": 60.0, "PBEsol": 119}, "axial_b_MHz": {"HSE06": 9.17, "DD-PBE0": 9.21, "r²SCAN": 8.46, "PBEsol": 10.0}, "principal_values_in_HSE06_MHz": [74.4, 47.6, 46.2], "axis_of_b_in_HSE06": "0.31 -0.24 0.92", "quadrupole_coupling_eQVzz/h_MHz": {"HSE06": 149, "DD-PBE0": 149, "r²SCAN": 142, "PBEsol": 133}, "η_in_HSE06": 0.84}, {"nucleus": "¹⁷O", "count": 1, "place_Å": "1.14 0.61 -0.72", "from_the_nearest_atom_with_the_most_spin_Å": 1.35, "neighbours": "1 N at 1.35 Å and 3 Zn at 2.07 to 2.19 Å", "spin_on_each_atom": {"HSE06": 0.116, "DD-PBE0": 0.116, "r²SCAN": 0.119, "PBEsol": 0.124}, "spin_in_its_sphere_in_HSE06": {"s": 0.002, "p": 0.087}, "isotropic_a_MHz": {"HSE06": -14.0, "DD-PBE0": -13.8, "r²SCAN": -22.1, "PBEsol": -6.9}, "core's_part_of_a_in_HSE06_MHz": 16.5, "axial_b_MHz": {"HSE06": -22.6, "DD-PBE0": -22.5, "r²SCAN": -22.6, "PBEsol": -22.1}, "principal_values_in_HSE06_MHz": [-59.1, 9.7, 7.37], "axis_of_b_in_HSE06": "0.94 -0.25 0.24", "quadrupole_coupling_eQVzz/h_MHz": {"HSE06": -11.5, "DD-PBE0": -11.5, "r²SCAN": -11.2, "PBEsol": -10.4}, "η_in_HSE06": 0.22}, {"nucleus": "¹¹⁵In", "count": 1, "place_Å": "-0.40 3.38 2.03", "from_the_nearest_atom_with_the_most_spin_Å": 3.07, "neighbours": "6 O at 2.12 to 2.32 Å", "spin_on_each_atom": {"HSE06": 0.003, "DD-PBE0": 0.003, "r²SCAN": 0.004, "PBEsol": 0.005}, "spin_in_its_sphere_in_HSE06": {"s": 0.002, "p": 0.001, "d": 0.001}, "isotropic_a_MHz": {"HSE06": 45.1, "DD-PBE0": 45.0, "r²SCAN": 55.9, "PBEsol": 71.9}, "axial_b_MHz": {"HSE06": 2.27, "DD-PBE0": 2.3, "r²SCAN": 2.35, "PBEsol": 2.86}, "principal_values_in_HSE06_MHz": [49.6, 42.8, 42.7], "axis_of_b_in_HSE06": "-0.47 0.50 0.73", "quadrupole_coupling_eQVzz/h_MHz": {"HSE06": 185, "DD-PBE0": 185, "r²SCAN": 176, "PBEsol": 180}, "η_in_HSE06": 0.53}, {"nucleus": "⁶⁷Zn", "count": 1, "place_Å": "3.02 -0.50 -0.84", "from_the_nearest_atom_with_the_most_spin_Å": 3.01, "neighbours": "4 O at 1.94 to 2.19 Å", "spin_on_each_atom": {"HSE06": 0.013, "DD-PBE0": 0.013, "r²SCAN": 0.016, "PBEsol": 0.019}, "spin_in_its_sphere_in_HSE06": {"s": 0.003, "p": 0.006, "d": 0.003}, "isotropic_a_MHz": {"HSE06": 12.0, "DD-PBE0": 12.1, "r²SCAN": 15.2, "PBEsol": 19.0}, "axial_b_MHz": {"HSE06": 1.39, "DD-PBE0": 1.4, "r²SCAN": 1.6, "PBEsol": 1.89}, "principal_values_in_HSE06_MHz": [14.8, 11.0, 10.3], "axis_of_b_in_HSE06": "0.81 -0.58 0.06", "quadrupole_coupling_eQVzz/h_MHz": {"HSE06": 22.8, "DD-PBE0": 22.9, "r²SCAN": 22.7, "PBEsol": 22.7}, "η_in_HSE06": 0.31}, {"nucleus": "⁶⁹Ga", "count": 1, "place_Å": "-2.00 2.39 -1.07", "from_the_nearest_atom_with_the_most_spin_Å": 3.52, "neighbours": "5 O at 1.85 to 2.23 Å", "spin_on_each_atom": {"HSE06": 0.0, "DD-PBE0": 0.0, "r²SCAN": 0.0, "PBEsol": 0.001}, "isotropic_a_MHz": {"HSE06": 0.57, "DD-PBE0": 0.6, "r²SCAN": 0.85, "PBEsol": 0.96}, "axial_b_MHz": {"HSE06": 0.42, "DD-PBE0": 0.42, "r²SCAN": 0.41, "PBEsol": 0.4}, "principal_values_in_HSE06_MHz": [1.42, 0.22, 0.09], "axis_of_b_in_HSE06": "0.82 -0.39 0.42", "quadrupole_coupling_eQVzz/h_MHz": {"HSE06": 20.7, "DD-PBE0": 20.7, "r²SCAN": 19.6, "PBEsol": 18.3}, "η_in_HSE06": 0.68}], "agreement_between_methods": {"about": "Each is against HSE06. The overlap is 1 − Σ|s − s′|/Σ(|s| + |s′|) over all atoms, and is 1 where their spins are the same. The counts and the mean are over the shells above that have a principal value of 5 MHz or more in HSE06, and the mean is of the changes' sizes, in the principal value whose axis lies nearest to that of HSE06's largest. DD-PBE0 has nearly HSE06's share of exact exchange in this host, so their agreement is little test.", "DD-PBE0": {"overlap_of_the_atoms'_spins": 1.0, "shells_with_the_same_sign_of_a": "6 of 6", "same_strongest_shell": true, "mean_change_in_the_largest_principal_value_percent": 0}, "r²SCAN": {"overlap_of_the_atoms'_spins": 0.98, "shells_with_the_same_sign_of_a": "6 of 6", "same_strongest_shell": true, "mean_change_in_the_largest_principal_value_percent": 14}, "PBEsol": {"overlap_of_the_atoms'_spins": 0.93, "shells_with_the_same_sign_of_a": "6 of 6", "same_strongest_shell": false, "mean_change_in_the_largest_principal_value_percent": 42}}, "host_crystal": {"space_group": "P2/m", "primitive_cell_Å": ["6.6346 0.0248 0.0275", "-1.6479 2.8543 0.0000", "1.6985 0.9806 8.6074"], "supercell_matrix": [[-2, -3, 1], [0, 3, -1], [-1, -3, -1]], "nearest_image_Å": 13.2}, "run_times": ["a rough start in PBEsol or PBEsol+U, an HSE06 relaxation, and the couplings in HSE06 and then in the three other methods, in VASP (168 atoms): 11,000 s on 32 vCPUs (AMD EPYC)."]}